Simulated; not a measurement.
{"formula": "MgBe2S3", "space_group": "Cc", "property": "point defect", "of": {"defect": "Li on Be's site", "site": ["Be", "4a", 0.4956, 0.243, 0.9931]}, "method": {"name": "HSE06 supercell at one k-point, with the atoms held where r²SCAN left them after a search in PBEsol, and corrected for its size", "program": "VASP 6.6.1, with our DFT code for the band gap and the permittivities, and pydefect 0.10.1 for the correction", "known_error": "Only two deep acceptors' levels were checked, which were 0.06 and 0.13 eV deeper than measured; it binds localised holes less deeply than our study in r²SCAN, by up to 2 eV in the widest gaps."}, "notes": ["This Li has no valence electron left to give once the defect's charge is −1, so at +1 the further holes are on the host's atoms. Only the nearest neighbours are listed, so longer bonds may be left out.", "The remaining notes are on the crystal's structure and ground state.", "The gap in r²SCAN is typically 20 to 30% too narrow, by our tests."], "caution": "Some of these results are doubtful; see the notes after them.", "structure": {"cell": {"a": 6.264, "b": 10.977, "c": 6.203, "beta": 108.31}, "sites": [["Mg", "4a", 0, 0.0883, 0], ["Be", "4a", 0.0028, 0.4168, 0.994], ["Be", "4a", 0.4956, 0.243, 0.9931], ["S", "4a", 0.3538, 0.3978, 0.0944], ["S", "4a", 0.3583, 0.2302, 0.627], ["S", "4a", 0.4072, 0.0803, 0.1303]], "relaxed_in": "r²SCAN", "starting_structure": "a calculated one from the Alexandria database"}, "values": {"host_band_gap_eV": 4.12, "stable_charges": null, "transition_levels": [{"charges": "+1/0", "above_valence_band_eV": null, "below_conduction_band_eV": null}, {"charges": "0/-1", "above_valence_band_eV": null, "below_conduction_band_eV": null}]}, "ground_state": {"method": "r²SCAN", "program": "our DFT code", "energy_above_hull_meV_per_atom": 66, "magnetic_order": "none"}, "notes_on_the_results": {"notes": ["Charges from +1 to −1 were calculated, in a supercell of 48 atoms whose images lie 9.5 Å apart. There, at one mean-value k-point, away from Γ, VASP relaxed ten defect structures with PBEsol, and then, with r²SCAN, the best at each charge that the defect held. A relaxation stops, often at its first step in the second functional, once it is predicted to gain under 4 meV more in the first or 8 meV in the second, and that gain is counted. One that runs out of steps may have up to 50 meV left. The size correction (after Kumagai and Oba) uses a static permittivity of 7.2 to 7.5 by axis. Of two sites it is on the one that is lowest at a charge of −1, by 0.19 eV in PBEsol. Its other charges were started only there, and on another site its levels may differ.", "VASP then ran HSE06 on three of the defect's structures and on the perfect cell, with the atoms held. Those are the states that were stable in r²SCAN or might become so, and the hybrid hasn't tested any other charge. The valence-band top is the perfect cell's highest level, moved by r²SCAN's step from its k-point to the true top, and the gap of 4.1 eV is HSE06's by our DFT code.", "As the Fermi level rises through the gap, the defect's charge seems to go from +1 to 0, then −1. (+1/0) isn't settled: at a charge of 0, the study in r²SCAN, with self-interaction taken out, traps its hole, and the hybrid binds it less than that study does, and by under 0.6 eV if at all, on a structure from that study. The charge of +1 may not be stable at all, since the state at a charge of 0 may lie lower. (0/−1) isn't settled: at a charge of 0, the study in r²SCAN, with self-interaction taken out, traps its hole, and the hybrid binds it less than that study does, and by under 0.6 eV if at all, on a structure from that study. Whatever that state's energy, the charges +1 and −1 cross 0.42 eV above the valence-band top and 3.70 eV below the conduction-band bottom, so the acceptor level is at least that deep.", "Counting from the valence-band top, the study from r²SCAN's energies, in the same gap, has (0/−1) at 0.93 eV. That study's energy at a charge of 0 isn't plain r²SCAN's, whose self-interaction tends to spread a carrier. The trapped hole's energy is taken from its orbital, as calculated in the same structure without that carrier.", "At a charge of −1, it has 4 S at 2.29 to 2.36 Å, where Be had 4 S at 2.10 to 2.18 Å. At a charge of +1, it has 4 S at 2.23 to 2.48 Å, where Be had 4 S at 2.10 to 2.18 Å, and lies 0.7 Å off the site, and one S atom has moved 0.9 Å off its site, and two S have formed a bond of 2.13 Å.", "With self-interaction taken out, the study in r²SCAN traps a hole 0.93 eV from the valence-band top, at a charge of 0. Methods can differ by half an eV or more on such a carrier, even on one structure.", "These further numbers aren't settled. A state at a charge of 0 isn't counted, since a carrier is bound less than in r²SCAN with its self-interaction taken out. If it is counted, then by HSE06's own states, at +1, 0 and −1, (+1/0) lies 0.36 eV above the valence-band top, and (0/−1) lies 0.47 eV above the valence-band top. The energy of so spread a hole depends on the cell. At its one k-point, the perfect crystal's highest filled level lies 0.09 eV below the valence-band top, and the hole gains up to 0.16 eV by exchange with itself.", "No starting structure put a second hole into the first one's distortion, so a state with two may lie lower than any here, which would deepen its level or add one.", "HSE06 often makes so wide a gap too narrow, by a few tenths of an eV or, in the widest, by over 2 eV, so levels may lie further from one edge or both than is given, and one just inside the true gap may be missed."]}, "run_times": {"this_property": ["Our DFT code, r²SCAN single point (12 atoms, 60 k-points): 6 s on 4 vCPUs (AMD EPYC).", "Our DFT code, HSE06 single point with band energies (12 atoms, 3×3×3 k-mesh, bands at 2 k-points): 29 s on 16 vCPUs (AMD EPYC).", "Our DFT code, r²SCAN single point with band energies (12 atoms, 108 k-points, bands at 4 k-points): 7 s on 16 vCPUs (Intel Xeon).", "Our DFT code, r²SCAN DFPT Γ-point phonons, permittivity and Born charges with their ground state (12 atoms, 60 k-points, further k-points of its own for the field's response): 31 s on 16 vCPUs (Intel Xeon).", "pydefect, finite-size charge corrections, 19 runs: 2 to 3 s each on 4 vCPUs, summing to 39 s.", "Its runs, timed or not, include those on the perfect crystal, and the semilocal search for the defect's structures."]}}